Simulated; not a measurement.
{"formula": "LaRuH5", "space_group": "Immm", "property": "refractive index and optical absorption", "method": {"name": "r²SCAN by independent particles, moved to HSE06's gap, without excitons, local fields, phonons or spin–orbit coupling", "program": "dft"}, "notes": ["The onsets share the error of HSE06's gap. In our tests on 13 compounds of Ru, Rh or Os without moments, to which it gave under 2.3 eV, HSE06's gap was always wider than the measured one, by 0.35 eV on average.", "Coordinates of k are in the reciprocal axes of the conventional cell."], "caution": "Some of these results are doubtful; see the notes after them.", "values": {"refractive_index_at_long_wavelengths": 2.65, "electronic_permittivity": 7.01, "refractive_index_at_589_nm": 2.93, "refractive_index_at_589_nm_by_polarisation": {"along a": 2.81, "along b": 3.15, "along c": 2.82}, "birefringence_at_long_wavelengths": 0.235, "birefringence_at_589_nm": 0.342, "abbe_number": null, "onset_of_direct_absorption_at_1_per_μm_eV": 2.17, "onset_above_band_gap_eV": 0.62, "onset_of_direct_absorption_at_10_per_μm_eV": 3.76, "direct_absorption_at_589_nm_per_μm": 0, "efficiency_of_an_ideal_solar_cell_0.5_μm_thick_by_direct_absorption_percent": 12.5}, "structure": {"cell": {"a": 3.709, "b": 5.182, "c": 6.998}, "sites": [["La", "2a", 0, 0, 0], ["Ru", "2c", 0.5, 0.5, 0], ["H", "2d", 0.5, 0, 0.5], ["H", "8l", 0, 0.24, 0.3368]], "relaxed_in": "r²SCAN", "starting_structure": "a calculated one from the Alexandria database"}, "ground_state": {"method": "r²SCAN", "program": "dft", "energy_above_hull_meV_per_atom": 44, "magnetic_order": "none"}, "notes_on_the_results": {"notes": ["The shift to HSE06's gap, of 1.19 eV, is probably set by d or f levels. It would then be false for the other transitions, and this spectrum far from the real one.", "Every transition is moved up by 1.19 eV, which makes the least direct gap 2.13 eV, as in HSE06. The band gap in HSE06 is 1.55 eV, and without phonons nothing is absorbed between the two.", "The transition across r²SCAN's least direct gap, at the zone-boundary point k = (0.5, 0.5, 0.5), is weak: its Kane energy 2|p|²/m is 0.15 eV, as a mean over polarisations (0.00 along a, 0.46 along b and 0.00 along c). The first transition at that point whose mean Kane energy is 1 eV or more lies 2.34 eV higher.", "Some polarisation reaches 1 per μm at 2.13 eV, and at 2.30 eV all of them do, a spread of 0.17 eV. By axis, it is first reached at 2.30 eV along a, 2.13 eV along b and 2.27 eV along c.", "Up to 9 eV, the mean ε₂, smoothed by 0.1 eV, has peaks of 1.7 at 2.7 eV, 9.6 at 4.8 eV and 11 at 5.6 eV.", "The mean index rises by 0.0968 from 656 to 486 nm, for an Abbe number of 20.0, which doesn't count, since the crystal absorbs at or near those wavelengths.", "Sunlight (AM1.5G) offers 27.4 mA/cm² above the band gap of 1.55 eV, of which a film 500 nm thick on a mirror, with no reflection at its front, absorbs 11.1 by direct transitions. With only the radiative loss of a perfect absorber with that gap, a film's efficiency would be 12.5%. With so indirect a gap a real film also absorbs with a phonon's help, as silicon does, and could be far more efficient. That is as uncertain as the absorption near the edge.", "The shift exceeds the gap that it corrects, so the strength of the absorption near the edge is uncertain. r²SCAN misplaces the f levels of La, so the transitions from or to them are unreliable.", "The remaining notes are on the crystal's structure and ground state.", "The crystal lies 44 meV per atom above another structure of this formula, one built by analogy with a form of LaMgH₅, in space group P2_1/m.", "At its size, the gap in r²SCAN is typically 20 to 40% too narrow, by our tests, and can be under half the real one."], "on_the_method": {"known_error": "In our test on pyrite, in which so large a shift was set by d levels, this method put the edge of absorption over 1 eV too high."}}, "run_times": {"this_property": ["HSE06 single point with band energies (7 atoms, 288 k-points, bands at 2 k-points): 12 s on 16 vCPUs (Intel Xeon).", "r²SCAN single point with independent-particle optics (7 atoms, 576 k-points, 288-point k-mesh for the optics, 51 bands, k·p interpolation between the k-points): 51 s on 4 vCPUs (Intel Xeon).", "r²SCAN single point with independent-particle optics (7 atoms, 576 k-points, 1 k-point for the optics, 27 empty bands): 14 s on 4 vCPUs (Intel Xeon).", "Together these used 7.5 vCPU-minutes."]}}